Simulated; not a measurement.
{"formula": "NiCO3", "space_group": "R-3c", "property": "dielectric response", "method": {"name": "r²SCAN+U (U = 2.4 eV on Ni) finite displacements for the vibrations and the Born charges, by forces and Berry phases, and HSE06 perturbation theory for the electronic permittivity, at 0 K, in its magnetic order", "program": "dft", "known_error": "In our tests of this method on magnetic insulators in which HSE06 gave a value, most of them with a U, the electronic permittivity was typically 5% from the measured one (12 crystals, whose mean errors reached 10%), and the static one typically 7% (15, many measured at room temperature, whose mean errors reached 21%)."}, "notes": ["Perturbation theory here doesn't take r²SCAN with spin, so the electronic permittivity is HSE06's, on the same structure.", "The indices and the reflectance, at normal incidence, hold well below the gap and above the vibrations, and the polarisability is by Clausius and Mossotti's relation. A single permittivity is a mean over directions, and the single index and the reflectance follow from the mean electronic permittivity. The principal indices are listed lowest first, and the birefringence is their spread.", "Tensors have x along a and y in the plane of a and b, and a Born tensor is that of the atom at its site's listed position, with a row for each direction of the field.", "The listed frequencies are harmonic, at Γ and transverse, with each degenerate set given once. Stability away from Γ wasn't calculated.", "The remaining notes are on the crystal's structure and ground state.", "In our tests on oxides of divalent Mn or Ni, the gap in r²SCAN with a U was mostly too narrow, by up to 1.8 eV.", "r²SCAN+U can choose the wrong magnetic order, or give one to a crystal that really has none."], "caution": "The crystal's structure or ground state is in some doubt; see the notes after the results.", "structure": {"cell": {"a": 4.607, "c": 14.694}, "sites": [["Ni", "6b", 0, 0, 0], ["C", "6a", 0, 0, 0.25], ["O", "18e", 0.2787, 0, 0.25]], "relaxed_in": "r²SCAN+U (U = 2.4 eV on Ni)", "starting_structure": "a measured one from the Crystallography Open Database"}, "values": {"static_permittivity": 6.46, "electronic_permittivity": 3.36, "ionic_permittivity": 3.1, "refractive_index": 1.83, "principal_refractive_indices": [1.677, 1.908, 1.908], "birefringence": 0.232, "reflectance_below_the_gap": 0.087, "electronic_polarisability_Å3_per_formula_unit": 4.74, "static_permittivity_tensor": [[6.92, 0, 0], [0, 6.92, 0], [0, 0, 5.55]], "electronic_permittivity_tensor": [[3.64, 0, 0], [0, 3.64, 0], [0, 0, 2.81]], "born_charges_e": [{"site": "Ni", "mean": 2.26, "tensor": [[2.3, 0.19, 0], [-0.19, 2.3, 0], [0, 0, 2.18]]}, {"site": "C", "mean": 2.42, "tensor": [[3.42, 0, 0], [0, 3.42, 0], [0, 0, 0.43]]}, {"site": "O", "mean": -1.56, "tensor": [[-2.62, 0, 0], [0, -1.19, -0.32], [0, -0.22, -0.87]]}], "infrared_active_frequencies_cm-1": [218, 229, 241, 347, 388, 751, 851, 1415], "permittivity_that_each_adds": [0.71, 0.0, 0.47, 1.1, 0.15, 0.02, 0.05, 0.58], "other_optical_frequencies_cm-1": [237, 253, 327, 345, 422, 739, 857, 1100, 1103, 1442], "highest_polar_longitudinal_frequency_cm-1": 1581}, "measured": ["The measured refractive index is 1.721, for visible light polarised along c, by optical examination, on hydrothermally grown crystals (Isaacs, Mineralogical Magazine and Journal of the Mineralogical Society, 1963).", "The measured refractive index is 1.93, for visible light polarised in the basal plane, by optical examination, on hydrothermally grown crystals (Isaacs, Mineralogical Magazine and Journal of the Mineralogical Society, 1963).", "An index that is measured with visible or near-infrared light lies above its long-wavelength limit, and the more so the nearer the light is to the gap.", "Measured: refractive index 1.913 (powder, at 589 nm, in the basal plane, grain immersion in white light).", "Measured: refractive index 1.696 (powder, at 589 nm, along c, grain immersion in white light).", "Measured: refractive index 1.93 (calcite type, at 589 nm, in the basal plane)."], "ground_state": {"method": "r²SCAN+U", "program": "dft", "energy_above_hull_meV_per_atom": 0, "magnetic_order": "antiferromagnetic"}, "notes_on_the_results": {"notes": ["Of the 3.10 that the ions add to the mean permittivity, 1.10 comes from the vibration at 347 cm⁻¹ (kinetic energy 56% O and 36% Ni), 0.71 from that at 218 cm⁻¹ (55% O and 38% Ni) and 0.58 from that at 1415 cm⁻¹ (73% C and 27% O). The polar vibrations' mean frequency, weighted by what each adds and taken over inverse squares, is 303 cm⁻¹.", "The lowest optical vibration's kinetic energy is 55% O and 38% Ni, and the highest one's 75% C and 25% O.", "The structure's symmetry forbids piezoelectricity.", "For comparison, the crystal was relaxed again and calculated wholly in PBEsol, with a U of 6.2 eV on Ni. Its volume there is 0.2% smaller. That gives a mean electronic permittivity of 3.70 and a static one of 6.90, with the lowest vibration at 212 cm⁻¹. That relaxation, and any run in PBEsol with phonons or Berry phases, count in this record's times, but not in its values.", "The remaining notes are on the crystal's structure and ground state.", "In rougher runs, whose k-points may differ, another magnetic order has nearly the lowest one's energy, and a gap in r²SCAN+U that is about 0.4 eV narrower."]}, "run_times": {"this_property": ["r²SCAN+U finite-difference Γ-point phonons with their ground state (10 atoms, 100 k-points, spin-polarised): 2.9 min on 16 vCPUs (AMD EPYC).", "r²SCAN+U single point with Berry-phase polarisation, 6 runs (10 atoms, 5×5×5 k-mesh, spin-polarised): 39 s to 2.0 min each on 4 vCPUs (AMD EPYC), summing to 8.4 min.", "HSE06 single point (10 atoms, 25 k-points, spin-polarised): 8 s on 16 vCPUs (AMD EPYC).", "HSE06 DFPT permittivity and Born charges with their ground state (10 atoms, 25 k-points, 72-point k-mesh for the field's response in a reduced basis, 3×3×3 k-mesh for the exact exchange in that response, spin-polarised): 11 min on 32 vCPUs (AMD EPYC).", "PBEsol+U single point, 2 runs (10 atoms, spin-polarised): 7 s (100 k-points) and 18 s (448 k-points) on 4 vCPUs (AMD EPYC).", "PBEsol+U relaxation (10 atoms, 100 k-points, spin-polarised, 6 steps): 9 s on 4 vCPUs (AMD EPYC).", "PBEsol+U single point with band energies (10 atoms, 448 k-points, bands at 140 k-points, spin-polarised): 9 s on 16 vCPUs (AMD EPYC).", "PBEsol+U single point with band energies, 2 runs (10 atoms, 448 k-points, spin-polarised): 12 s (bands at 19 k-points) and 17 s (bands at 58 k-points) on 4 vCPUs (AMD EPYC).", "PBEsol+U DFPT Γ-point phonons, permittivity and Born charges with their ground state (10 atoms, 100 k-points, spin-polarised): 2.3 min on 16 vCPUs (AMD EPYC).", "Together these used 7.8 vCPU-hours."]}}